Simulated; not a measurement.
{"formula": "Sr3CaPu2N6", "space_group": "C2/m", "property": "refractive index and optical absorption", "method": {"name": "r²SCAN by independent particles, moved to HSE06's gap, without excitons, local fields, phonons or spin–orbit coupling", "program": "dft", "known_error": "We have no test on magnets, and in our tests on 54 other crystals with direct gaps over 1.2 eV, it missed the refractive index measured below the gap by 3% on average."}, "notes": ["Spin–orbit coupling, which is left out, splits a partly filled f shell, and may change the gap and this spectrum markedly.", "The onsets share the error of HSE06's gap. We have no test on such magnets, and in our tests on four magnetic dioxides of actinides HSE06 missed the measured gap by 0.3 eV on average.", "Coordinates of k are in the reciprocal axes of the conventional cell.", "The remaining notes are on the crystal's structure and ground state.", "A partly filled 5f shell has several states in r²SCAN, and a calculation can end in one that is up to 0.1 eV per atom above the lowest, with another gap and another ranking of the magnetic orders.", "r²SCAN puts the filled 5f levels of plutonium too high and the empty ones too low, so the real gap may be much wider than r²SCAN's.", "r²SCAN can choose the wrong magnetic order, or give one to a crystal that really has none."], "caution": "Some of these results are doubtful; see the notes after them.", "values": {"refractive_index_at_long_wavelengths": 2.67, "electronic_permittivity": 7.1, "refractive_index_at_589_nm": 2.81, "refractive_index_at_589_nm_by_polarisation": {"at 5° from c": 2.71, "along b": 2.75, "nearly perpendicular to the bc plane": 2.99}, "birefringence_at_long_wavelengths": 0.416, "birefringence_at_589_nm": 0.283, "abbe_number": null, "onset_of_direct_absorption_at_1_per_μm_eV": 1.56, "onset_above_band_gap_eV": 0.0, "onset_of_direct_absorption_at_10_per_μm_eV": 1.93, "direct_absorption_at_589_nm_per_μm": 10, "efficiency_of_an_ideal_solar_cell_0.5_μm_thick_by_direct_absorption_percent": 31.0}, "structure": {"cell": {"a": 15.075, "b": 3.678, "c": 7.365, "beta": 105.4}, "sites": [["Sr", "2a", 0, 0, 0], ["Sr", "4i", 0.3366, 0, 0.6585], ["Ca", "2c", 0, 0, 0.5], ["Pu", "4i", 0.3315, 0, 0.1779], ["N", "4i", 0.1651, 0, 0.6157], ["N", "4i", 0.1896, 0, 0.0907], ["N", "4i", 0.4712, 0, 0.2371]], "relaxed_in": "r²SCAN", "starting_structure": "a calculated one from the Alexandria database"}, "ground_state": {"method": "r²SCAN", "program": "dft", "energy_above_hull_meV_per_atom": 0, "magnetic_order": "ferromagnetic", "kind_of_order_is_decided_in_this_method": false}, "notes_on_the_results": {"notes": ["Every transition is moved up by 0.87 eV, which makes the least direct gap 1.56 eV, as in HSE06. That is also its band gap.", "The transition across r²SCAN's least direct gap, at a point near k = (0.41, 0, 0.14), is weak: its Kane energy 2|p|²/m is 0.14 eV, as a mean over polarisations. No transition at that point up to 3.0 eV higher has a mean Kane energy of 1 eV.", "The polarisations' onsets lie close together: their spread, from where one reaches 1 per μm to where all do, is 0.05 eV.", "Up to 9 eV, the mean ε₂, smoothed by 0.1 eV, has peaks of 3.0 at 2.1 eV and 7.5 at 5.6 eV.", "Light of 589 nm lies above the direct gap, so the index there is the real part of a complex one, which we haven't tested and which can change fast with the wavelength. The mean index doesn't rise from 656 nm to 486, where it is 3.02 and 2.71, so it has no Abbe number.", "Sunlight (AM1.5G) offers 26.9 mA/cm² above the band gap of 1.56 eV, of which a film 500 nm thick on a mirror, with no reflection at its front, absorbs 26.7. With only the radiative loss of a perfect absorber with that gap, a film's efficiency would be 31.0%. That is as uncertain as the absorption near the edge.", "The shift exceeds the gap that it corrects, so the strength of the absorption near the edge is uncertain. Where that absorption is strong, the index is uncertain too, even at long wavelengths. In a magnet one shift for all transitions is crude, and those within an ion's own shell, which colour many such crystals, are missing. With Pu, spin–orbit coupling could lower the edge by anything from almost nothing to about 1.2 eV, and no value from this spectrum is corrected for that. If p, d or f levels of Pu form a band edge, spin–orbit coupling mixes them, which can brighten a weak or forbidden transition, though not one that parity forbids. r²SCAN misplaces the f levels of Pu, so the transitions from or to them are unreliable.", "The remaining notes are on the crystal's structure and ground state.", "The ground state's moments on plutonium are the spins alone, without the orbital moments that spin–orbit coupling brings. The real moments on plutonium, and their order, may be quite different, or they may vanish.", "The magnetic order is undecided, since the lowest states are too close to rank with confidence."]}, "run_times": {"this_property": ["HSE06 single point with band energies, 2 runs (12 atoms, 36 k-points, bands at 8 k-points, spin-polarised): 1.9 min each on 16 vCPUs (AMD EPYC).", "PBEsol+U single point, 2 runs (12 atoms, 15 k-points, spin-polarised): 10 s each on 4 vCPUs (Intel Xeon).", "PBEsol+U search for the lowest filling of the orbitals (12 atoms, 15 k-points, spin-polarised, light settings): 43 s on 4 vCPUs (Intel Xeon).", "r²SCAN single point with independent-particle optics, 2 runs (12 atoms, 640 k-points, spin-polarised): 57 s (1 k-point for the optics, 61 empty bands) and 5.7 min (85 empty bands, k·p interpolation between the k-points) on 16 vCPUs (AMD EPYC).", "Together these used 2.9 vCPU-hours."]}}